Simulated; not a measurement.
{"formula": "PbCu(CO3)2", "space_group": "P-1", "property": "effective masses", "method": {"name": "r²SCAN without spin–orbit coupling or phonons, as the bare bands' conductivity masses, averaged over each edge's carriers at 300 K", "program": "The DFT code and BoltzTraP2 26.3.1"}, "notes": ["A carrier's mass is the harmonic mean over directions.", "The distance to the next band is the least at one k-point, among the states within 0.1 eV of the edge.", "Spin–orbit coupling on its heavy atoms can change the masses markedly.", "The moments are held in their order, which a real crystal may have lost at 300 K. Another order, even of nearly the same energy, can halve or double a heavy mass.", "Values are capped at 50 mₑ. A heavier mass is only rough, and the interpolation's noise can make it far too light.", "The remaining notes are on the crystal's structure and ground state.", "r²SCAN binds monovalent Cu in oxides too weakly against divalent Cu and the metal, by about 0.1 eV for each Cu atom in our test against measurement. So it makes Cu₂O unstable against CuO and Cu, though the real one is stable.", "r²SCAN can choose the wrong magnetic order, or give one to a crystal that really has none."], "caution": "Some of these results are doubtful; see the notes after them.", "values": {"electron_mass_mₑ": 15, "electron_masses_by_direction_mₑ": {"at 5° from a": 6.0, "at 15° from the normal to the ac plane": 35, "normal to the ab plane": "over 50"}, "electron_density_of_states_mass_mₑ": 16, "effective_density_of_conduction_states_at_300_K_per_cm3": 1.6e+21, "distance_to_the_next_conduction_band_of_its_spin_eV": 2.81, "hole_mass_mₑ": 3.7, "hole_masses_by_direction_mₑ": {"at 13° from b": 2.4, "at 22° from [10−1]": 3.5, "at 13° from [1−11]": 10}, "hole_density_of_states_mass_mₑ": 4.5, "effective_density_of_valence_states_at_300_K_per_cm3": 2.4e+20, "distance_to_the_next_valence_band_of_its_spin_eV": 0.07}, "structure": {"cell": {"a": 4.689, "b": 5.107, "c": 6.097, "alpha": 69.71, "beta": 70.62, "gamma": 62.79}, "sites": [["Pb", "1a", 0, 0, 0], ["Cu", "1h", 0.5, 0.5, 0.5], ["C", "2i", 0.2015, 0.2835, 0.2801], ["O", "2i", 0.0946, 0.6642, 0.7276], ["O", "2i", 0.2524, 0.5042, 0.2965], ["O", "2i", 0.4279, 0.03, 0.2558]], "relaxed_in": "r²SCAN", "starting_structure": "a calculated one from the Alexandria database"}, "ground_state": {"method": "r²SCAN", "program": "dft", "energy_above_hull_meV_per_atom": 13, "magnetic_order": "antiferromagnetic"}, "notes_on_the_results": {"notes": ["Electrons: 6.01 mₑ at 5° from a, 35.1 at 15° from the normal to the ac plane and 3200 normal to the ab plane, with a harmonic mean of 15.4. Their density-of-states mass, with all bands and valleys, is 15.9 mₑ. At the edge's own wavevector, the next band of its spin lies 2.94 eV higher. Among the states within 0.1 eV of the edge, that vertical distance falls to about 2.81 eV.", "The gap of these bands, 1.49 eV, is well under HSE06's, 3.50, but HSE06 can overstate the gaps of such compounds, so either may be the nearer.", "The magnetic cell is twice as large as the crystal's primitive cell. That folds the bands, so the next band can be the same one, brought from another wavevector.", "The remaining notes are on the crystal's structure and ground state.", "The crystal's relaxation began in space group R-3 with 10 atoms in the primitive cell, and didn't keep that symmetry.", "Without a U, the gap in r²SCAN of a compound with moments on an open d shell can be several times too narrow."], "on_the_method": {"known_error": "We have no test on magnets or on bands as narrow as its electrons' and holes', whose masses depend strongly on the functional, and whose real carriers often hop as small polarons."}}, "run_times": {"this_property": ["r²SCAN single point with band energies, 6 runs (20 atoms, 192 k-points, spin-polarised): from 18 s (bands at 109 k-points) to 72 s (bands at 320 k-points) on 16 vCPUs, summing to 4.1 min.", "BoltzTraP2, band interpolation and Boltzmann transport (20 atoms, 8 bands, 634 irreducible k-points): 17 s on 4 vCPUs (Intel Xeon).", "Together these used 66 vCPU-minutes."]}}